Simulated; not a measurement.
{"formula": "HfFeGa2", "space_group": "Pnma", "property": "altermagnetism and spin splitting", "method": {"name": "r²SCAN", "program": "dft", "known_error": "Its classing of a given order agreed with a second analysis for all 137 antiferromagnets in our tests, so it is as sure as the calculated order and structure."}, "notes": ["In the calculated order, spins are parallel out to 4.24 Å, and opposed in half of the Fe2–Fe2 pairs at 4.46 Å and in half of the Fe1–Fe2 pairs at 4.49 Å. An element's sites are numbered as they come in the structure. The real crystal's pattern can be another.", "The values leave out spin–orbit coupling.", "The remaining notes are on the crystal's structure and ground state.", "r²SCAN puts the magnetic metals Cr, Fe and Co too low in energy beside many of their compounds, so one that has been made can seem unstable, most of all where that element is among its competing phases.", "r²SCAN can give a metal moments that are too large, or that the real one lacks, and can choose the wrong order."], "caution": "The crystal's structure or ground state is in some doubt; see the notes after the results.", "structure": {"cell": {"a": 9.828, "b": 8.416, "c": 8.928}, "sites": [["Hf", "4c", 0.1798, 0.25, 0.1611], ["Hf", "8d", 0.0455, 0.5277, 0.6697], ["Fe", "4a", 0, 0, 0], ["Fe", "8d", 0.2471, 0.0017, 0.9187], ["Ga", "4c", 0.0942, 0.25, 0.8562], ["Ga", "4c", 0.1308, 0.25, 0.4834], ["Ga", "4c", 0.3816, 0.25, 0.9317], ["Ga", "4c", 0.3942, 0.25, 0.3889], ["Ga", "8d", 0.1834, 0.5831, 0.1701]], "relaxed_in": "r²SCAN", "starting_structure": "a measured one from the Crystallography Open Database"}, "values": {"is_altermagnet": false, "largest_spin_moment_within_a_sphere_μB": 2.43, "best_other_order_less_best_altermagnet_meV_per_magnetic_atom": -8.2}, "ground_state": {"method": "r²SCAN", "program": "dft", "energy_above_hull_meV_per_atom": 3, "magnetic_order": "antiferromagnetic"}, "notes_on_the_results": {"notes": ["It isn't an altermagnet, since a translation takes one spin's atoms to the other's, which makes the two spins' bands the same at every k-point. Of the orders that were searched, the best altermagnet lies 8.2 meV per Fe higher. That compares the best order of each sort on the structure and k-points of the search's rougher runs, and so leaves out what each gains by relaxing.", "The remaining notes are on the crystal's structure and ground state.", "In its magnetic order, a distortion shifts atoms by up to 0.02 Å, which is averaged out in the structure that is given."]}}